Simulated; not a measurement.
{"formula": "V6O11", "space_group": "P-1", "property": "dielectric response", "method": {"name": "r²SCAN+U (U = 1 eV on V) finite displacements for the vibrations and the Born charges, by forces and Berry phases, and HSE06 perturbation theory for the electronic permittivity, at 0 K, in its magnetic order", "program": "dft", "known_error": "In our tests of this method on magnetic insulators in which HSE06 gave a value, most of them with a U, the electronic permittivity was typically 5% from the measured one (12 crystals, whose mean errors reached 10%), and the static one typically 7% (15, many measured at room temperature, whose mean errors reached 21%)."}, "notes": ["Perturbation theory here doesn't take r²SCAN with spin, so the electronic permittivity is HSE06's, on the same structure.", "The indices and the reflectance, at normal incidence, hold well below the gap and above the vibrations, and the polarisability is by Clausius and Mossotti's relation. A single permittivity is a mean over directions, and the single index and the reflectance follow from the mean electronic permittivity. The principal indices are listed lowest first, and the birefringence is their spread.", "Tensors have x along a and y in the plane of a and b, and a Born tensor is that of the atom at its site's listed position, with a row for each direction of the field. An element's sites are numbered in the structure's order.", "The listed frequencies are harmonic, at Γ and transverse, with each degenerate set given once. Stability away from Γ wasn't calculated.", "The remaining notes are on the crystal's structure and ground state.", "In our tests on oxides, the gap in r²SCAN with a U missed measured ones by 0.5 eV on average, and was about as often too wide as too narrow.", "r²SCAN+U can choose the wrong magnetic order, or give one to a crystal that really has none."], "caution": "Some of these results are doubtful; see the notes after them.", "structure": {"cell": {"a": 5.477, "b": 6.959, "c": 9.631, "alpha": 89.21, "beta": 80.3, "gamma": 72.09}, "sites": [["V", "2i", 0.1772, 0.2991, 0.0697], ["V", "2i", 0.192, 0.7963, 0.0646], ["V", "2i", 0.241, 0.3538, 0.4125], ["V", "2i", 0.2378, 0.8563, 0.4219], ["V", "2i", 0.2902, 0.9394, 0.7634], ["V", "2i", 0.2996, 0.4245, 0.7482], ["O", "2i", 0.009, 0.5945, 0.1093], ["O", "2i", 0.0617, 0.9168, 0.2453], ["O", "2i", 0.0944, 0.1407, 0.471], ["O", "2i", 0.1246, 0.482, 0.6095], ["O", "2i", 0.184, 0.6994, 0.8568], ["O", "2i", 0.205, 0.0471, 0.9715], ["O", "2i", 0.3369, 0.2385, 0.2101], ["O", "2i", 0.366, 0.5771, 0.3457], ["O", "2i", 0.4053, 0.8041, 0.5721], ["O", "2i", 0.4426, 0.1433, 0.705], ["O", "2i", 0.4812, 0.3209, 0.9349]], "relaxed_in": "r²SCAN+U (U = 1 eV on V)", "starting_structure": "a calculated one from the Materials Project"}, "values": {"static_permittivity": 25.5, "electronic_permittivity": 6.82, "ionic_permittivity": 18.7, "refractive_index": 2.61, "principal_refractive_indices": [2.473, 2.579, 2.775], "birefringence": 0.303, "reflectance_below_the_gap": 0.199, "electronic_polarisability_Å3_per_formula_unit": 27.1, "static_permittivity_tensor": [[34.0, -7.9, 8.0], [-7.9, 20.9, -3.4], [8.0, -3.4, 21.7]], "electronic_permittivity_tensor": [[7.24, -0.43, 0.49], [-0.43, 6.3, -0.06], [0.49, -0.06, 6.92]], "born_charges_e": [{"site": "V1", "mean": 4.3, "tensor": [[4.92, -0.04, 0.72], [-0.59, 4.09, 0.34], [0.93, 0.09, 3.9]]}, {"site": "V2", "mean": 4.85, "tensor": [[5.5, -0.67, -0.29], [-0.15, 4.44, -0.29], [-0.21, 0.42, 4.62]]}, {"site": "V3", "mean": 3.84, "tensor": [[5.52, -0.08, -0.45], [0.24, 4.86, -1.0], [0.97, -1.31, 1.13]]}, {"site": "V4", "mean": 5.27, "tensor": [[5.92, -1.85, 0.14], [-1.35, 4.62, 0.78], [0.92, -0.54, 5.29]]}, {"site": "V5", "mean": 3.38, "tensor": [[4.5, 0.4, -0.19], [0.25, 2.77, -1.11], [-0.52, -0.39, 2.86]]}, {"site": "V6", "mean": 4.35, "tensor": [[4.64, -0.96, 0.34], [-0.96, 4.35, -0.4], [-0.39, 0.36, 4.06]]}, {"site": "O1", "mean": -2.79, "tensor": [[-2.54, -0.18, 0.23], [-0.34, -3.36, 0.51], [0.42, 1.35, -2.48]]}, {"site": "O2", "mean": -2.82, "tensor": [[-3.61, 1.69, -1.0], [1.1, -1.57, -0.13], [-0.49, -0.11, -3.28]]}, {"site": "O3", "mean": -2.43, "tensor": [[-3.12, -0.48, 1.45], [-0.4, -3.16, -0.13], [0.22, 0.34, -1.0]]}, {"site": "O4", "mean": -2.08, "tensor": [[-2.72, 0.87, -0.94], [1.24, -1.74, 0.76], [-0.77, 0.18, -1.78]]}, {"site": "O5", "mean": -2.56, "tensor": [[-2.76, -0.44, 0.44], [-0.31, -2.47, -0.54], [-0.41, -0.96, -2.44]]}, {"site": "O6", "mean": -2.26, "tensor": [[-1.77, -0.59, -0.42], [-0.09, -2.87, -0.11], [-0.65, -0.78, -2.15]]}, {"site": "O7", "mean": -1.65, "tensor": [[-2.03, 0.38, -1.42], [0.36, -1.04, 0.32], [-1.14, 0.22, -1.88]]}, {"site": "O8", "mean": -2.31, "tensor": [[-2.71, -0.3, 1.08], [-0.65, -3.18, 0.11], [0.31, -0.09, -1.03]]}, {"site": "O9", "mean": -2.3, "tensor": [[-3.12, 1.4, -0.9], [0.97, -1.63, 0.35], [-0.96, 0.43, -2.15]]}, {"site": "O10", "mean": -2.25, "tensor": [[-2.73, -0.7, 1.34], [-0.26, -2.55, 0], [1.03, 0.48, -1.46]]}, {"site": "O11", "mean": -2.55, "tensor": [[-3.88, 1.55, -0.12], [0.96, -1.56, 0.55], [0.74, 0.32, -2.21]]}], "infrared_active_frequencies_cm-1": [124, 143, 159, 194, 197, 204, 218, 236, 239, 249, 259, 262, 286, 293, 302, 306, 314, 320, 323, 335, 342, 348, 370, 380, 395, 398, 407, 414, 421, 430, 451, 468, 471, 480, 489, 508, 526, 551, 558, 561, 566, 591, 615, 635, 657, 676, 720, 755], "permittivity_that_each_adds": [1.82, 0.81, 1.21, 1.95, 0.1, 0.57, 1.83, 0.07, 0.04, 0.55, 0.01, 0.07, 0.1, 0.39, 0.4, 0.6, 0.15, 0.58, 0.17, 0.03, 0.25, 0.18, 0.72, 0.56, 0.19, 0.31, 0.27, 0.55, 0.19, 0.29, 0.58, 0.2, 0.57, 0.15, 0.37, 0.03, 0.43, 0.16, 0.07, 0.04, 0.33, 0.1, 0.39, 0.11, 0.03, 0.02, 0.1, 0.06], "other_optical_frequencies_cm-1": [122, 148, 156, 176, 181, 185, 198, 207, 212, 215, 225, 231, 250, 262, 278, 288, 294, 303, 315, 319, 330, 339, 350, 354, 371, 381, 395, 409, 416, 430, 436, 457, 467, 472, 476, 490, 496, 502, 522, 530, 533, 560, 564, 579, 587, 597, 630, 684, 712, 740, 757], "highest_polar_longitudinal_frequency_cm-1": 827}, "ground_state": {"method": "r²SCAN+U", "program": "dft", "energy_above_hull_meV_per_atom": 0, "magnetic_order": "ferromagnetic"}, "notes_on_the_results": {"notes": ["Of the 18.7 that the ions add to the mean permittivity, 1.95 comes from the vibration at 194 cm⁻¹ (kinetic energy 60% V and 40% O), 1.83 from that at 218 cm⁻¹ (64% V and 36% O) and 1.82 from that at 124 cm⁻¹ (71% V and 29% O). The polar vibrations' mean frequency, weighted by what each adds and taken over inverse squares, is 220 cm⁻¹.", "The lowest optical vibration's kinetic energy is 85% V and 15% O, and the highest one's 83% O and 17% V.", "Where the gap without exact exchange is narrow or closed, as it is here, HSE06's electronic permittivity can be far off.", "The structure's symmetry forbids piezoelectricity.", "A comparison in PBEsol, with a U of 2.4 eV on V, on the crystal relaxed again, gave no result. One of its runs stopped before its end. That relaxation, and any run in PBEsol with phonons or Berry phases, count in this record's times, but not in its values.", "The remaining notes are on the crystal's structure and ground state.", "Learned potentials relaxed some other structures of this formula and put them higher, and DFT didn't calculate them, so one may still be lower."]}, "run_times": {"this_property": ["r²SCAN+U finite-difference Γ-point phonons with their ground state (34 atoms, 140 k-points, spin-polarised): 5.2 h on 16 vCPUs (AMD EPYC).", "r²SCAN+U single point with Berry-phase polarisation, 103 runs (34 atoms, 168 k-points, spin-polarised): 8.8 to 21 min each on 16 vCPUs, summing to 19 h.", "HSE06 single point (34 atoms, 30 k-points, spin-polarised): 25 min on 16 vCPUs (AMD EPYC).", "HSE06 DFPT permittivity and Born charges with their ground state (34 atoms, 30 k-points, spin-polarised): 2.9 h on 32 vCPUs (AMD EPYC).", "PBEsol+U single point, 2 runs (34 atoms, 30 k-points, spin-polarised): 52 to 70 s each on 4 vCPUs (Intel Xeon).", "PBEsol+U single point, 2 runs (34 atoms, spin-polarised): 44 s (144 k-points) and 62 s (140 k-points) on 16 vCPUs.", "PBEsol+U search for the lowest filling of the orbitals (34 atoms, 12 k-points, spin-polarised, light settings): 3.3 min on 4 vCPUs (Intel Xeon 6975P-C).", "PBEsol+U relaxation (34 atoms, 60 k-points, spin-polarised, 7 steps): 44 s on 16 vCPUs (AMD EPYC).", "PBEsol+U single point with band energies, 3 runs (34 atoms, 140 k-points, spin-polarised): from 52 s (bands at 45 k-points) to 82 s (bands at 241 k-points) on 16 vCPUs, summing to 3.5 min.", "PBEsol+U DFPT Γ-point phonons, permittivity and Born charges with their ground state, unfinished (34 atoms, 140 k-points, spin-polarised): 3.5 h on 32 vCPUs (AMD EPYC).", "Together these used 605 vCPU-hours."]}}